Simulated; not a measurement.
{"material": "amorphous HfSiO₄", "defect": "Ti in place of Si", "method": "These results are calculated by density functional theory, in the hybrid HSE06 unless a key names another functional. The film is modelled by 6 periodic cells, with no surface, which were chosen from 8 for a low energy, a wide gap and few dangling bonds. First the learned potential PET-MAD-S 1.6 quenched them from the melt at about 70 K/ps, with springs to keep hot anions from pairing. r²SCAN then aged each by keeping whichever of over 100 local disturbances lowered it, and r²SCAN+rVV10 relaxed it to zero stress. Plain r²SCAN then relaxed its atoms once more. Each site is a random Si atom of a cell. The film only relaxes about the defect, and isn't melted or annealed with it, so an impurity that was there during growth may be bonded otherwise. Our plane-wave PAW DFT code relaxed each charge at fixed volume and spin, first in r²SCAN (500 eV) from distorted starts and from the neighbouring charges' structures, and then in HSE06 (450 eV) from the best of those, at Γ. Spin–orbit coupling and zero-point motion are left out. Charged cells have Kumagai and Oba's correction, and vertical levels that of Gake et al., both in our own code, with the film's dielectric constants from perturbation theory in r²SCAN, at Γ in one to three of its cells.", "known_error": "In our tests, mostly on vacancies, H and main-group guests in oxides and nitrides, a site's thermodynamic level in HSE06 moved by 0.05 eV in VASP at the same structures (root mean square), by 0.2 in a cell four times as large, and by 0.2 with 60% more starts, which moved a mean of six sites by 0.1. Most hardly moved, and a few by 1 eV or more. Those starts moved HSE06's vertical levels by 0.4 eV, and formation energies in both HSE06 and r²SCAN by 0.2, apart from two sites in Si₃N₄. Where we compared them, HSE06's gaps of such cells lay from about 1.5 eV under measured ones (SiO₂ and AlN) to about 1 over (Nb₂O₅), so whether a level near an edge is in a real film's gap isn't settled.", "check_against_measurements": "In HSE06, eleven vertical levels in amorphous oxides were 0.9 eV from measured absorption, photoemission and detrapping energies (root mean square), which misses our bar of 0.6, though an absorption also has the attraction that these leave out. The error in a change was 1.2 eV, against 2.1 for predicting none. HSE06's thermodynamic levels in two silicate glasses failed against redox potentials in melts: under 80% of pairs were in order, and changes were worse than predicting none. A melt compensates each charge and these cells don't, and the errors follow the defect's charge, by about 1 eV for each unit.", "warnings": [], "definitions": "A level is the Fermi level at which two relaxed charges are equal in energy, whatever barrier lies between them. A vertical level keeps the atoms of its first charge, and has no attraction between electron and hole. Each method's edges are its own highest filled and lowest empty levels of the same cell with nothing added. They can be tail states, and they and the film's own traps can lie on the miscoordinated atoms that a fast quench leaves. U is the level at which a charge gains an electron less that at which it loses one. It is given only at sites where every carrier is on or beside the defect, and the spin on the Ti changes in both steps with no bond between anions made or broken, so its mean needn't be the difference of the mean levels. A carrier counts as spread if under about half of it lies in a sphere of 15 atoms' volume. So small a cell can't hold a shallow, hydrogen-like state. A state with no unpaired electron is spin-restricted. Each method has its own state of each charge, which is the lowest that it found, except that one with a spread carrier has to be 0.7 eV lower to count, and one with a carrier trapped elsewhere 0.5 eV. Charges that weren't tried can be lower, as the film itself can trap further carriers. A bond is any contact within 0.45 Å of the covalent radii's sum that no third atom bridges at over 80°. Formation energies have the Fermi level at the method's own valence edge, and exchange atoms with ω-Ti and Si. They leave out what the glass itself gained, where undoing the defect shows a gain. If the Ti held all the change, its formal valence would be the charge plus 4.", "charges_tried": ["+1", "0", "−1", "−2"], "sites": 6, "levels": [{"charges": "+1/0", "above_valence_edge_in_hse06_ev": {"mean": 0.66, "standard_deviation": 0.13, "sites": 6}, "below_conduction_edge_in_hse06_ev": {"mean": 5.27, "standard_deviation": 0.14, "sites": 6}, "above_valence_edge_by_site_in_hse06_ev": [0.86, 0.67, 0.79, 0.57, 0.52, 0.59], "above_valence_edge_where_all_carriers_are_on_or_beside_the_defect_in_hse06_ev": {"mean": 0.56, "standard_deviation": 0.03, "sites": 3}, "above_valence_edge_in_r2scan_ev": {"mean": -0.01, "standard_deviation": 0.14, "sites": 6}, "notes_on_hse06": ["At 3 of the 6 sites a carrier lies mainly on the film's atoms beyond the defect's first neighbours at charge +1, in a trap that the film has anyway or that the defect made.", "At 3 of the 6 sites the spin changes on the atoms beside the Ti, and hardly on the Ti itself."]}, {"charges": "0/−1", "above_valence_edge_in_hse06_ev": {"mean": 4.8, "standard_deviation": 0.44, "sites": 6}, "below_conduction_edge_in_hse06_ev": {"mean": 1.14, "standard_deviation": 0.44, "sites": 6}, "above_valence_edge_by_site_in_hse06_ev": [5.36, 4.6, 5.22, 4.16, 4.71, 4.73], "above_valence_edge_in_r2scan_ev": {"mean": 4.16, "standard_deviation": 0.35, "sites": 6}}, {"charges": "−1/−2", "above_valence_edge_in_hse06_ev": {"mean": 5.32, "standard_deviation": 0.65, "sites": 6}, "below_conduction_edge_in_hse06_ev": {"mean": 0.62, "standard_deviation": 0.65, "sites": 6}, "above_valence_edge_by_site_in_hse06_ev": [5.31, 6.28, 4.45, 5.65, 5.47, 4.75], "above_valence_edge_where_all_carriers_are_on_or_beside_the_defect_in_hse06_ev": {"mean": 5.32, "standard_deviation": 0.73, "sites": 5}, "above_valence_edge_in_r2scan_ev": {"mean": 4.27, "standard_deviation": 0.6, "sites": 6}, "notes_on_hse06": ["At 1 of the 6 sites a carrier lies mainly on the film's atoms beyond the defect's first neighbours at charge −2, in a trap that the film has anyway or that the defect made.", "At 1 of the 6 sites it lies above the conduction edge, so charge −2 is at best metastable."]}, {"charges": "0/−2", "above_valence_edge_in_hse06_ev": {"mean": 5.06, "standard_deviation": 0.28, "sites": 6}, "below_conduction_edge_in_hse06_ev": {"mean": 0.88, "standard_deviation": 0.28, "sites": 6}, "above_valence_edge_by_site_in_hse06_ev": [5.33, 5.44, 4.83, 4.9, 5.09, 4.74], "above_valence_edge_where_all_carriers_are_on_or_beside_the_defect_in_hse06_ev": {"mean": 5.0, "standard_deviation": 0.28, "sites": 5}, "above_valence_edge_in_r2scan_ev": {"mean": 4.22, "standard_deviation": 0.29, "sites": 6}, "notes_on_hse06": ["At 1 of the 6 sites a carrier lies mainly on the film's atoms beyond the defect's first neighbours at charge −2, in a trap that the film has anyway or that the defect made."]}], "vertical_levels": [{"from_charge": "+1", "to_charge": "0", "above_valence_edge_in_hse06_ev": {"mean": 2.52, "standard_deviation": 0.32, "sites": 3}, "below_conduction_edge_in_hse06_ev": {"mean": 3.38, "standard_deviation": 0.36, "sites": 3}, "above_valence_edge_by_site_in_hse06_ev": [null, null, null, 2.39, 2.29, 2.89], "notes_on_hse06": ["At 3 of the 6 sites there is no value, as a carrier lay away from the defect, the orbital nearest the gap wasn't the defect's, the changed state wasn't found on it, or a calculation failed. The mean leaves such sites out."]}, {"from_charge": "0", "to_charge": "−1", "above_valence_edge_in_hse06_ev": {"mean": 5.92, "standard_deviation": 0.33, "sites": 4}, "below_conduction_edge_in_hse06_ev": {"mean": 0.01, "standard_deviation": 0.34, "sites": 4}, "above_valence_edge_by_site_in_hse06_ev": [null, 6.08, null, 5.43, 6.16, 6.01], "notes_on_hse06": ["At 2 of the 6 sites there is no value, as a carrier lay away from the defect, the orbital nearest the gap wasn't the defect's, the changed state wasn't found on it, or a calculation failed. The mean leaves such sites out.", "At 3 of the 6 sites it lies within the conduction band."]}, {"from_charge": "−1", "to_charge": "0", "above_valence_edge_in_hse06_ev": {"mean": 3.27, "standard_deviation": 0.38, "sites": 6}, "below_conduction_edge_in_hse06_ev": {"mean": 2.66, "standard_deviation": 0.42, "sites": 6}, "above_valence_edge_by_site_in_hse06_ev": [3.97, 3.13, 3.1, 2.87, 3.17, 3.4]}, {"from_charge": "−2", "to_charge": "−1", "above_valence_edge_in_hse06_ev": {"mean": 3.12, "standard_deviation": 0.9, "sites": 5}, "below_conduction_edge_in_hse06_ev": {"mean": 2.84, "standard_deviation": 0.89, "sites": 5}, "above_valence_edge_by_site_in_hse06_ev": [null, 3.64, 2.35, 3.76, 3.88, 1.94], "notes_on_hse06": ["At 1 of the 6 sites there is no value, as a carrier lay away from the defect, the orbital nearest the gap wasn't the defect's, the changed state wasn't found on it, or a calculation failed. The mean leaves such sites out."]}], "u_by_charge_in_hse06_ev": {"−1": {"mean": 0.64, "standard_deviation": 1.03, "sites": 5}}, "states_in_hse06": [{"charge": "+1", "sites_by_where_its_carriers_lie": {"some trapped elsewhere in the film": 3, "on or beside the defect": 3}, "sites_where_it_is_the_lowest_of_the_charges_tried_somewhere_in_the_gap": 6, "sites_by_unpaired_electrons": {"1": 6}, "sites_by_element_with_most_spin": {"O": 6}, "the_guests_spin_and_bonds_are_of": "the 3 of these sites with no carrier elsewhere", "spin_on_the_added_Ti_where_the_state_has_unpaired_electrons": {"mean": -0.02, "standard_deviation": 0.01, "sites": 3}, "bonds_of_the_added_Ti": {"O": {"mean_number": 5.7, "mean_length_angstrom": 2.01}}, "formation_energy_in_r2scan_ev": {"mean": -0.36, "standard_deviation": 0.3, "sites": 6}}, {"charge": "0", "sites_where_it_is_the_lowest_of_the_charges_tried_somewhere_in_the_gap": 6, "sites_by_unpaired_electrons": {"0": 6}, "bonds_of_the_added_Ti": {"O": {"mean_number": 4.5, "mean_length_angstrom": 1.87}}, "formation_energy_in_r2scan_ev": {"mean": -0.37, "standard_deviation": 0.33, "sites": 6}}, {"charge": "−1", "sites_by_where_its_carriers_lie": {"on or beside the defect": 6}, "sites_where_it_is_the_lowest_of_the_charges_tried_somewhere_in_the_gap": 4, "sites_by_unpaired_electrons": {"1": 6}, "sites_by_element_with_most_spin": {"Ti": 6}, "spin_on_the_added_Ti_where_the_state_has_unpaired_electrons": {"mean": 0.84, "standard_deviation": 0.13, "sites": 6}, "bonds_of_the_added_Ti": {"O": {"mean_number": 4.7, "mean_length_angstrom": 1.99}}, "formation_energy_in_r2scan_ev": {"mean": 3.79, "standard_deviation": 0.6, "sites": 6}}, {"charge": "−2", "sites_by_where_its_carriers_lie": {"on or beside the defect": 5, "some trapped elsewhere in the film": 1}, "sites_where_it_is_the_lowest_of_the_charges_tried_somewhere_in_the_gap": 5, "sites_by_unpaired_electrons": {"0": 5, "2": 1}, "sites_by_element_with_most_spin": {"Ti": 1}, "the_guests_spin_and_bonds_are_of": "the 5 of these sites with no carrier elsewhere", "bonds_of_the_added_Ti": {"O": {"mean_number": 4.2, "mean_length_angstrom": 1.92}, "Si": {"mean_number": 0.4, "mean_length_angstrom": 2.64}}, "formation_energy_in_r2scan_ev": {"mean": 8.06, "standard_deviation": 0.61, "sites": 6}}], "film": {"cells": 6, "atoms_in_a_cell": {"Hf": 18, "O": 72, "Si": 18}, "atoms_of_all_its_cells_by_number_of_bonds_in_r2scan": {"Hf": {"5": 20, "6": 59, "7": 25, "8": 4}, "O": {"2": 219, "3": 196, "4": 17}, "Si": {"4": 107, "5": 1}}, "density_in_r2scan_rvv10_g_per_cm3": 5.42, "static_dielectric_constant_in_r2scan": 9.19, "electronic_dielectric_constant_in_r2scan": 3.09, "gap_in_hse06_ev": 5.94, "gap_in_r2scan_ev": 4.77, "cells_found_to_trap_one_hole_stably_with_nothing_added_in_hse06": "6 of 6", "level_of_that_hole_above_valence_edge_in_hse06_ev": {"mean": 0.82, "standard_deviation": 0.19, "sites": 6}, "cells_found_to_trap_one_electron_stably_with_nothing_added_in_hse06": "6 of 6", "level_of_that_electron_above_valence_edge_in_hse06_ev": {"mean": 5.36, "standard_deviation": 0.13, "sites": 6}}, "run_times": ["a batch of r²SCAN relaxations in our DFT code, 132 runs (108 atoms): 13 to 1,130 s each on 16 vCPUs (AMD EPYC, Intel Xeon).", "a batch of HSE06 relaxations in our DFT code, 40 runs (108 atoms): 50 to 1,393 s each on 16 vCPUs (AMD EPYC).", "a batch of HSE06 single points in our DFT code, 6 runs (108 atoms): 44 to 396 s each on 16 vCPUs (AMD EPYC)."]}